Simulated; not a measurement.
{"formula": "MnCrSnCl6", "space_group": "Cc", "property": "magnetic ground state among collinear orders", "method": {"name": "r²SCAN+U+rVV10 (U = 1.7 eV on Mn and 1 eV on Cr)", "program": "dft", "known_error": "On oxides and halides with a U in our tests, it told rightly whether a magnet has a net moment or is an antiferromagnet in 158 of 184, missed measured ordered moments by 0.3 μB on average, and gave an order to 10 of 11 that really have none. Its competing phases and elements may have used any of our builds. Put on one zero, their energies agreed within 0.13 meV per atom in nine of ten, but about one magnetic run in fifty ended in another state."}, "notes": ["The moments are spins alone, and a site's is that within a sphere whose radius is about 0.4 of its atom's shortest bond.", "A label such as Cl2 counts that element's sites, in the structure's order.", "The values with spin–orbit coupling rest on a further run, with no atom moved and the spins started along c. All the others leave it out.", "In our tests on five chlorides and bromides, the gap in r²SCAN with a U was up to 1.5 eV too narrow.", "With a U, an order of the d orbitals can distort a crystal far more than it really does."], "caution": "Some of these results are doubtful; see the notes after them.", "structure": {"cell": {"a": 6.361, "b": 11.472, "c": 12.279, "beta": 91.97}, "sites": [["Mn", "4a", 0, 0.1638, 0], ["Cr", "4a", 0.0015, 0.1643, 0.5002], ["Sn", "4a", 0.0182, 0.4971, 0.7487], ["Cl", "4a", 0.1426, 0.0066, 0.3974], ["Cl", "4a", 0.1879, 0.3289, 0.3712], ["Cl", "4a", 0.1889, 0.3204, 0.8823], ["Cl", "4a", 0.3228, 0.1805, 0.6101], ["Cl", "4a", 0.3362, 0.1925, 0.111], ["Cl", "4a", 0.3617, 0.4897, 0.63]], "relaxed_in": "r²SCAN+U+rVV10 (U = 1.7 eV on Mn and 1 eV on Cr)", "starting_structure": "a calculated one from the Alexandria database"}, "values": {"magnetic_order": "antiferromagnetic", "kind_of_order_is_decided_in_this_method": true, "net_moment_μB_per_formula_unit": 0.0, "site_moments_μB": {"Mn": [4.47, -4.47], "Cr": [3.44, -3.44], "Cl2": [0.04, -0.04], "Cl6": [0.04, -0.04]}, "with_spin_orbit": {"sizes_of_spin_moments_μB": {"Mn": 4.47, "Cr": 3.44}}, "without_it_on_the_same_k_points": {"sizes_of_spin_moments_μB": {"Mn": 4.47, "Cr": 3.44}}, "list_of_orders": [{"order": "the ground state's order (spins opposed in none of the Cr–Mn pairs at 3.73 Å, none at 3.76 Å and all at 6.14 Å)", "energy_meV_per_magnetic_atom": -1.4}, {"order": "parallel spins", "energy_meV_per_magnetic_atom": 0}, {"order": "spins opposed in none of the Cr–Mn pairs at 3.73 Å, half at 3.76 Å and none at 6.14 Å", "energy_meV_per_magnetic_atom": 0.0}, {"order": "spins opposed in none of the Cr–Mn pairs at 3.73 Å, 3/4 at 3.76 Å and half at 6.14 Å", "energy_meV_per_magnetic_atom": 0.3}, {"order": "spins opposed in all of the Cr–Mn pairs at 3.73 Å, 1/4 at 3.76 Å and half at 6.14 Å", "energy_meV_per_magnetic_atom": 1.0}, {"order": "Cr opposed to Mn (spins opposed in all of the Cr–Mn pairs at 3.73 Å, all at 3.76 Å and all at 6.14 Å)", "energy_meV_per_magnetic_atom": 1.3}]}, "ground_state": {"method": "r²SCAN+U+rVV10", "program": "dft", "energy_above_hull_meV_per_atom": 29}, "notes_on_the_results": {"notes": ["By their coarse meshes of k-points, the list's energies can be several meV off.", "The crystal's relaxation began in space group P-31c with 18 atoms in the primitive cell, and didn't keep that symmetry.", "Spins are parallel out to 3.76 Å, and opposed in all of the Cr–Mn pairs at 6.14 Å and in none of the Cr–Cr pairs at 6.36 Å. The spins form alternating (001) layers, 6.1 Å apart.", "This is the lowest state found from 12 collinear starts. The list's distances and energies, per Mn or Cr atom, are from rougher runs with fewer k-points, on the structure relaxed from parallel spins. With the full k-points, and relaxed only where that promised a gain, this state lies 1.4 meV per Mn or Cr atom below parallel spins. Relaxing this order promised next to no gain, so its structure is the one to which the parallel start relaxed. The list leaves out further states, from +0.3 up.", "The electrons with a U may settle in several states, and this is the lowest that a search found in this cell. The orbitals with a U have less symmetry than the starting structure, and the atoms were free to follow. A run that starts from free atoms' orbitals, with high parallel spins, ends instead in a metal. That lies 18 meV per atom above the lowest state that a search of the orbitals finds, with both on a starting guess that a learned potential had relaxed and DFT hadn't."]}}